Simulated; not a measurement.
{"formula": "CsOsO3N", "space_group": "Pnma", "property": "large polarons", "method": {"name": "r²SCAN, by Fröhlich's model and Feynman's solution of it, from the band masses, the Born charges and the vibrations at Γ", "program": "dft", "known_error": "In our tests on six simple semiconductors and halides, the electrons' coupling lay within 20% of the value that follows from measurements in five (listed by Devreese, arXiv:cond-mat/0004497) and was half of it in CuCl (whose measured phonon we took from memory), and holes, edges of d or f bands and compounds of Pb, Bi or Po weren't tested."}, "notes": ["Spin–orbit coupling is left out. Where an edge is made of the levels of Os, other than s levels, it can change that carrier's mass severalfold, and the other values change with the mass.", "Masses are in electron masses, at the polar phonons' energy from each band edge, and α is the Fröhlich coupling. The model leaves out short-range forces, which can trap a carrier whatever its α.", "Here k is in the reciprocal vectors of the cell that is given.", "The remaining notes are on the crystal's structure and ground state.", "The gap in r²SCAN is typically 20 to 30% too narrow, by our tests."], "caution": "Some of these results are doubtful; see the notes after them.", "values": {"electron_frohlich_coupling": null, "electron_polaron_binding_meV": null, "electron_polaron_mass_m_e": null, "hole_frohlich_coupling": null, "hole_polaron_binding_meV": null, "hole_polaron_mass_m_e": null, "mean_longitudinal_polar_phonon_meV": null}, "structure": {"cell": {"a": 8.431, "b": 7.274, "c": 8.076}, "sites": [["Cs", "4c", 0.1343, 0.25, 0.1568], ["Os", "4c", 0.1219, 0.25, 0.6601], ["O", "4c", 0.4655, 0.25, 0.9807], ["O", "8d", 0.12, 0.0537, 0.7837], ["N", "4c", 0.2918, 0.25, 0.5519]], "relaxed_in": "r²SCAN", "starting_structure": "a measured one from the Crystallography Open Database"}, "ground_state": {"method": "r²SCAN", "program": "dft", "energy_above_hull_meV_per_atom": 112, "magnetic_order": "none"}, "notes_on_the_results": {"notes": ["A vibration at Γ is too near zero to tell whether the crystal would distort. It lies at 15i cm⁻¹, and its kinetic energy is 59% Cs, 30% O and 11% N.", "ε∞ is 2.77. What follows is for the undistorted crystal, and leaves out any vibration that stays imaginary with the long wave's own field. By the others, 1/ε∞ − 1/ε₀, as a mean over directions, is 0.175. The longitudinal polar modes that screen most lie between 10 and 114 meV. One mean stands for them only roughly. Of all this, only ε∞ counts as a value.", "Electrons, at the zone-boundary point k = (0, 0.5, 0): the conductivity mass is 2.5, and α uses ⟨√m⟩² = 2.5, over 2 bands. Summed over the polar modes, α is 8.54, and with a mean phonon of 17 meV the length √(ħ/2mω) is 9.6 Å. The polaron is bound by 178 meV, and its mass is 140. The bands' mixing, which is left out, would make the polaron heavier. The polaron's binding and mass are unsure, since so strongly coupled a carrier may well trap itself and hop, which a large polaron's model doesn't describe. None of these numbers for the electrons counts as a value, since the crystal may distort.", "Holes, at Γ: the conductivity mass is 3.9, and α uses ⟨√m⟩² = 3.9. Summed over the polar modes, α is 10.84, and with a mean phonon of 17 meV the length √(ħ/2mω) is 7.6 Å. The polaron is bound by 257 meV, and its mass is 700. The polaron's binding and mass are unsure, since so strongly coupled a carrier may well trap itself and hop, which a large polaron's model doesn't describe. None of these numbers for the holes counts as a value, since the crystal may distort."]}, "run_times": {"this_property": ["r²SCAN DFPT Γ-point phonons, permittivity and Born charges with their ground state (24 atoms, 24 k-points, further k-points of its own for the field's response): 44 s on 16 vCPUs (AMD EPYC).", "r²SCAN single point with band energies, 2 runs (24 atoms, 24 k-points, bands at 56 k-points): 16 to 25 s each on 16 vCPUs (Intel Xeon).", "r²SCAN single point with band energies (24 atoms, 24 k-points, bands at 1 k-point): 16 s on 4 vCPUs (Intel Xeon).", "Together these used 24 vCPU-minutes."]}}